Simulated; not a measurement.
{"formula": "CuFeAsO6", "space_group": "C2/c", "property": "band gap", "method": {"name": "HSE06, without phonons or spin–orbit coupling", "program": "dft", "known_error": "In our tests on 44 magnetic insulators of 3d metals, HSE06 missed the measured gap, mostly an edge of absorption, by 0.7 eV on average, and was usually too wide."}, "notes": ["Whether the gap is direct is judged in the zone of the magnetic cell, which is twice as large as the crystal's primitive cell and folds its bands.", "HSE06 can hold up moments and open a false gap in a compound that is really a metal, as many with one d electron or a mixed valence are.", "The remaining notes are on the crystal's structure and ground state.", "r²SCAN binds monovalent Cu in oxides too weakly against divalent Cu and the metal, by about 0.1 eV for each Cu atom in our test against measurement. So it makes Cu₂O unstable against CuO and Cu, though the real one is stable.", "r²SCAN+U can choose the wrong magnetic order, or give one to a crystal that really has none."], "caution": "The crystal's structure or ground state is in some doubt; see the notes after the results.", "values": {"band_gap_eV": 2.16, "gap_type": "direct", "least_direct_gap_eV": 2.16, "sizes_of_the_largest_moments_within_atomic_spheres_μB": {"Fe": 2.6, "Cu": 0.79}}, "structure": {"cell": {"a": 4.893, "b": 8.159, "c": 8.883, "beta": 96.01}, "sites": [["Cu", "4a", 0, 0, 0], ["Fe", "4e", 0, 0.3303, 0.25], ["As", "4e", 0, 0.663, 0.25], ["O", "8f", 0.117, 0.4958, 0.1374], ["O", "8f", 0.1599, 0.185, 0.6351], ["O", "8f", 0.1684, 0.172, 0.1348]], "relaxed_in": "r²SCAN+U (U = 2.5 eV on Fe)", "starting_structure": "a calculated one from the Alexandria database"}, "ground_state": {"method": "r²SCAN+U", "program": "dft", "energy_above_hull_meV_per_atom": 137, "band_gap_eV": 0.52, "magnetic_order": "antiferromagnetic", "kind_of_order_is_decided_in_this_method": false}, "notes_on_the_results": {"notes": ["The remaining notes are on the crystal's structure and ground state.", "The crystal's relaxation began in space group P-31c with 18 atoms in the primitive cell, and didn't keep that symmetry.", "The magnetic order is undecided, since the order that was lowest in rougher runs has no final run on this structure.", "The pattern of the opposed spins is in doubt, since the order that was lowest in rougher runs seems to lack a change of structure by which the ground state gained."]}, "run_times": {"this_property": ["HSE06 single point with band energies (36 atoms, 24 k-points, bands at 7 k-points, spin-polarised): 72 s on 16 vCPUs (AMD EPYC)."]}}